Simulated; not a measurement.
{"material": "amorphous SiO₂/largely crystalline HfO₂ with an oxide layer of 75% Ge and 25% Sr", "family": "dipole layers between amorphous silica and largely crystalline hafnia", "design": {"dopant": "Ge", "codopant": "Sr", "share": 25}, "added_cations_1e14_per_cm2": {"Ge": 5.44, "Sr": 1.81}, "method": "Learned potentials made this structure. NEP89 quenched the two films, and PET-MAD relaxed them, and then, with every mass set to 25 u, melted the middle of the stack at 5000 K, held it at 3200 K for 4.5 ps, cooled it to 1400 K in 9 ps and then to 100 K, and relaxed it. r²SCAN at 500 eV (PAW, Γ point, dipole correction) then relaxed it for up to 12 steps, towards 0.12 eV/Å. Atoms tagged 0 stayed where the potentials put them, and those tagged 2 moved as one body. The undoped stacks' and crystalline oxides' values were calculated beforehand in the DFT code, with the same PAW files. A threshold shift is the vacuum step of a blank, which is the same stack with a layer of HfO₂, less this stack's.", "check_against_measurements": "This method missed its check: for six elements, differences between mean shifts were 0.32 V off, where 0.25 was allowed and predicting no change gives 0.44. That supports a large change's direction, and not its size. The other quantities are unchecked. No measured shift was compared for Ge. Measured with Sr alone, in other stacks: the most negative of five caps of unknown dose (Kirsch et al., Applied Physics Letters, 2008), whose shifts were 0.25 to 0.6 V in size (Sivasubramani et al., VLSI Symposium 2007).", "limits": "There is no silicon channel, gate metal or fixed charge, and the layer was put at the interface by hand. The potentials have no explicit long-range electrostatics. PET-MAD's energies favour large dipoles more than r²SCAN's do, so it probably exaggerates differences between layers. The slab's free faces can set its gap. The melt's height is fixed by an assumed volume for each oxide, which the added thickness mostly repeats.", "note": "This is one small glass. Its step scatters from glass to glass by 0.6 to 1.2 V, depending on the layer, so only the mean of many is a prediction. A state's shares are as the DFT code divides it among the atoms, and another division would give other shares.", "zero_of_the_shifts": "The blank only adds HfO₂ to HfO₂, which should shift nothing, yet its vacuum step lies 0.26 ± 0.05 V from that of the stack with no layer, for an unknown cause. So the zero of these shifts is unsure by about that much, and those from the blank were mostly more negative than the measured ones.", "threshold_shift_of_all_cells_V": {"mean": -0.5, "standard_error": 0.07, "cells": 128, "mean_from_the_stack_with_no_layer": -0.235}, "r2SCAN": {"vacuum_step_hafnia_less_silica_eV": -0.76, "slab_gap_eV": 3.936, "highest_filled_state_shares": {"Si": 0.0, "O": 0.95, "Hf": 0.05, "Ge": 0.0, "Sr": 0.0}, "lowest_empty_state_shares": {"Si": 0.06, "O": 0.62, "Hf": 0.09, "Ge": 0.21, "Sr": 0.02}, "threshold_shift_V": -0.78, "largest_force_left_eV_per_angstrom": 0.113, "dopants": {"Ge": {"effective_coordination_number": 4.03, "oxygen_bond_angstrom": 1.755, "share_of_its_oxygens_on_Si": 0.41, "share_of_its_oxygens_on_Hf": 0.5}, "Sr": {"effective_coordination_number": 5.89, "oxygen_bond_angstrom": 2.527, "share_of_its_oxygens_on_Si": 0.21, "share_of_its_oxygens_on_Hf": 0.79}}, "Si_O_Si_bridges": 42, "oxygens_on_one_Si": 12, "O_O_bonds": 0}, "structure_from_the_learned_potentials": {"cell_angstrom": [10.5, 10.5, 30.0], "elements": "Si O Si O O O O Si Si Si O Si Si O O O O O Si O O O Si Si O O Si O O Si Si O Si O O O O O Si O O Si O O O O O Si Si O O O O Si Si O O O O O O Si Si O O O O Si O Si O O O Hf Hf O Hf Hf O Hf Hf O O O O O O O O O Hf Hf Hf O O O O O O O Hf Hf Hf Hf O O O O Hf O O O Hf O O Hf O O O O O Hf O O O O O Hf O O O O Hf O Hf Hf Hf Hf O O O O O Hf O O Ge Ge O O O Ge Ge Ge O O O O O O Ge Sr O Sr O O", "tags": "1111100100001101100111010101011000010011100001010010110000011100101110112221112112112111112221111212111212121111121222121121221211121111121112211111111111111111111111", "positions_angstrom": [[7.158, 6.85, 10.211], [6.747, 8.244, 15.745], [2.864, 2.67, 10.079], [7.081, 3.626, 17.231], [7.074, 0.254, 9.98], [4.228, 0.771, 6.308], [3.615, 0.023, 8.662], [9.977, 6.353, 10.349], [8.544, 1.323, 6.423], [1.654, 8.799, 6.928], [7.317, 7.693, 6.405], [6.32, 3.353, 6.46], [7.976, 7.518, 14.692], [9.416, 4.844, 10.388], [10.498, 6.438, 8.849], [6.656, 5.766, 11.313], [8.699, 7.308, 10.611], [3.289, 8.769, 6.759], [4.272, 9.977, 7.277], [6.211, 8.188, 10.168], [3.054, 0.379, 13.364], [7.02, 6.796, 13.615], [1.027, 1.058, 6.139], [5.797, 3.204, 9.441], [3.034, 5.487, 8.324], [7.199, 3.184, 10.284], [7.544, 6.204, 7.047], [0.748, 6.75, 11.313], [8.376, 9.32, 8.288], [3.753, 9.642, 12.502], [8.587, 3.643, 11.062], [3.107, 3.1, 7.434], [0.102, 6.146, 7.269], [7.594, 2.522, 5.875], [7.888, 10.376, 6.008], [9.712, 2.465, 11.029], [9.104, 5.886, 6.74], [1.35, 9.315, 8.469], [1.477, 0.756, 13.714], [9.705, 0.032, 10.295], [0.719, 0.462, 12.333], [2.081, 4.222, 7.969], [1.308, 1.248, 7.744], [0.946, 4.78, 6.962], [2.177, 1.953, 5.361], [4.469, 2.316, 9.889], [8.712, 1.345, 8.068], [6.232, 9.654, 10.862], [7.343, 9.203, 7.008], [6.665, 4.953, 6.467], [7.291, 4.611, 14.89], [1.139, 9.95, 5.881], [4.708, 10.13, 11.284], [3.705, 5.281, 9.858], [8.544, 0.18, 9.192], [5.803, 9.532, 7.4], [6.145, 2.661, 7.938], [0.892, 7.412, 6.619], [7.179, 6.339, 8.626], [8.323, 4.068, 12.592], [1.612, 3.449, 9.294], [9.872, 0.978, 11.615], [2.012, 0.276, 8.856], [4.918, 3.121, 5.623], [3.141, 4.076, 10.988], [10.025, 1.533, 5.779], [2.12, 1.203, 10.229], [2.266, 7.111, 11.765], [5.164, 4.72, 9.464], [3.613, 2.255, 6.134], [3.398, 6.62, 10.692], [8.799, 0.936, 12.803], [2.031, 9.651, 22.79], [9.037, 7.979, 23.921], [0.298, 5.543, 22.312], [1.956, 1.569, 19.796], [9.079, 2.602, 21.702], [0.112, 1.944, 16.014], [9.046, 4.553, 22.818], [6.593, 2.704, 15.156], [5.428, 7.384, 19.872], [7.288, 6.734, 24.048], [2.197, 5.268, 18.281], [7.156, 1.196, 21.547], [5.535, 1.587, 23.495], [8.884, 1.648, 19.77], [4.374, 1.144, 18.31], [9.315, 9.272, 19.759], [5.965, 2.595, 19.638], [5.597, 9.79, 19.942], [3.778, 0.252, 23.328], [7.279, 0.251, 23.339], [5.534, 7.988, 23.914], [3.712, 6.214, 20.438], [3.778, 3.542, 21.253], [1.648, 9.403, 20.165], [10.418, 0.666, 17.544], [3.789, 9.174, 24.631], [7.38, 3.772, 21.151], [9.038, 1.583, 23.511], [0.083, 0.374, 19.587], [7.108, 4.478, 19.089], [3.433, 10.355, 19.601], [3.798, 5.546, 22.311], [8.686, 5.516, 18.272], [2.036, 1.587, 23.493], [6.75, 0.766, 14.519], [2.026, 7.08, 22.114], [8.648, 4.713, 16.356], [3.888, 0.964, 21.423], [4.518, 9.859, 16.02], [5.537, 5.563, 18.822], [1.989, 2.549, 21.65], [5.548, 4.56, 22.808], [7.398, 6.262, 20.402], [0.276, 0.249, 23.338], [5.528, 7.08, 22.108], [3.787, 6.732, 24.051], [0.613, 7.769, 18.336], [0.283, 9.169, 24.639], [4.68, 2.425, 15.663], [6.847, 0.792, 19.478], [7.277, 9.172, 24.639], [7.152, 0.184, 17.586], [2.047, 4.557, 22.809], [0.288, 6.728, 24.058], [9.189, 8.864, 16.776], [7.302, 5.544, 22.31], [0.188, 1.099, 21.541], [5.712, 3.764, 13.337], [2.38, 5.024, 15.394], [5.536, 9.652, 22.779], [3.552, 0.971, 16.599], [0.252, 6.287, 20.389], [0.685, 9.103, 16.831], [9.14, 7.287, 19.654], [5.563, 2.688, 21.788], [2.033, 7.983, 23.919], [1.513, 7.869, 15.467], [0.288, 3.599, 21.249], [8.665, 8.895, 14.159], [9.04, 7.076, 22.113], [9.031, 9.647, 22.793], [1.981, 7.388, 19.861], [8.935, 6.523, 15.481], [7.15, 7.928, 18.564], [2.611, 6.702, 14.921], [5.016, 8.488, 15.178], [3.749, 8.3, 19.137], [6.991, 9.439, 12.25], [2.591, 6.337, 13.18], [6.926, 5.07, 13.051], [7.759, 10.28, 13.536], [7.579, 9.051, 17.306], [2.298, 10.154, 17.621], [0.061, 4.029, 16.522], [2.123, 2.637, 16.876], [4.66, 8.741, 13.496], [4.257, 6.955, 15.495], [1.329, 2.3, 14.186], [1.715, 4.409, 16.913], [3.38, 3.642, 13.593], [2.526, 8.702, 11.967], [3.878, 3.618, 18.82], [8.791, 2.523, 15.592], [0.905, 0.094, 15.108]]}, "structure_after_r2SCAN": {"cell_angstrom": [10.5, 10.5, 30.0], "elements": "Si O Si O O O O Si Si Si O Si Si O O O O O Si O O O Si Si O O Si O O Si Si O Si O O O O O Si O O Si O O O O O Si Si O O O O Si Si O O O O O O Si Si O O O O Si O Si O O O Hf Hf O Hf Hf O Hf Hf O O O O O O O O O Hf Hf Hf O O O O O O O Hf Hf Hf Hf O O O O Hf O O O Hf O O Hf O O O O O Hf O O O O O Hf O O O O Hf O Hf Hf Hf Hf O O O O O Hf O O Ge Ge O O O Ge Ge Ge O O O O O O Ge Sr O Sr O O", "tags": "1111100100001101100111010101011000010011100001010010110000011100101110112221112112112111112221111212111212121111121222121121221211121111121112211111111111111111111111", "positions_angstrom": [[7.164, 6.884, 10.203], [6.74, 8.39, 15.664], [2.862, 2.674, 10.075], [7.03, 3.73, 17.196], [7.09, 0.262, 9.997], [4.228, 0.771, 6.308], [3.615, 0.023, 8.662], [9.968, 6.38, 10.345], [8.544, 1.323, 6.423], [1.654, 8.799, 6.928], [7.317, 7.693, 6.405], [6.32, 3.353, 6.46], [7.995, 7.64, 14.656], [9.368, 4.89, 10.363], [10.498, 6.438, 8.849], [6.66, 5.801, 11.3], [8.702, 7.355, 10.596], [3.289, 8.769, 6.759], [4.272, 9.977, 7.277], [6.214, 8.22, 10.176], [3.016, 0.409, 13.336], [7.101, 6.886, 13.551], [1.027, 1.058, 6.139], [5.789, 3.214, 9.44], [3.034, 5.487, 8.324], [7.18, 3.192, 10.291], [7.544, 6.204, 7.047], [0.745, 6.746, 11.311], [8.376, 9.32, 8.288], [3.704, 9.683, 12.461], [8.567, 3.679, 11.049], [3.107, 3.1, 7.434], [0.102, 6.146, 7.269], [7.594, 2.522, 5.875], [7.888, 10.376, 6.008], [9.712, 2.526, 10.969], [9.104, 5.886, 6.74], [1.35, 9.315, 8.469], [1.47, 0.875, 13.7], [9.73, 0.067, 10.271], [0.701, 0.605, 12.324], [2.081, 4.222, 7.969], [1.308, 1.248, 7.744], [0.946, 4.78, 6.962], [2.177, 1.953, 5.361], [4.465, 2.321, 9.881], [8.712, 1.345, 8.068], [6.22, 9.683, 10.883], [7.343, 9.203, 7.008], [6.665, 4.953, 6.467], [7.295, 4.728, 14.871], [1.139, 9.95, 5.881], [4.689, 10.164, 11.266], [3.704, 5.29, 9.855], [8.544, 0.18, 9.192], [5.803, 9.532, 7.4], [6.145, 2.661, 7.938], [0.892, 7.412, 6.619], [7.179, 6.339, 8.626], [8.329, 4.106, 12.583], [1.61, 3.45, 9.29], [9.862, 1.05, 11.568], [2.012, 0.276, 8.856], [4.918, 3.121, 5.623], [3.14, 4.085, 10.975], [10.025, 1.533, 5.779], [2.124, 1.206, 10.225], [2.26, 7.158, 11.733], [5.164, 4.731, 9.46], [3.613, 2.255, 6.134], [3.396, 6.634, 10.678], [8.736, 1.018, 12.699], [1.892, 9.779, 22.733], [8.898, 8.108, 23.864], [0.159, 5.671, 22.255], [1.832, 1.693, 19.742], [8.932, 2.733, 21.648], [0.114, 2.085, 16.008], [8.907, 4.682, 22.761], [6.595, 2.818, 15.135], [5.3, 7.53, 19.805], [7.149, 6.863, 23.991], [2.114, 5.479, 18.268], [6.997, 1.318, 21.478], [5.396, 1.716, 23.438], [8.721, 1.759, 19.717], [4.378, 1.257, 18.298], [9.22, 9.358, 19.699], [5.821, 2.785, 19.606], [5.488, 9.863, 19.891], [3.639, 0.38, 23.27], [7.14, 0.38, 23.282], [5.395, 8.116, 23.857], [3.608, 6.331, 20.377], [3.633, 3.672, 21.216], [1.519, 9.531, 20.072], [10.409, 0.798, 17.525], [3.65, 9.302, 24.574], [7.252, 3.909, 21.11], [8.899, 1.712, 23.454], [-0.074, 0.498, 19.561], [6.974, 4.605, 19.036], [3.291, 10.473, 19.537], [3.659, 5.674, 22.254], [8.591, 5.629, 18.282], [1.898, 1.716, 23.436], [6.787, 0.879, 14.511], [1.887, 7.209, 22.057], [8.615, 4.844, 16.365], [3.762, 1.091, 21.364], [4.558, 10.046, 15.948], [5.428, 5.705, 18.724], [1.846, 2.672, 21.599], [5.409, 4.688, 22.75], [7.23, 6.404, 20.354], [0.138, 0.378, 23.281], [5.389, 7.208, 22.051], [3.648, 6.861, 23.994], [0.601, 7.9, 18.205], [0.144, 9.298, 24.582], [4.671, 2.569, 15.61], [6.638, 0.941, 19.405], [7.138, 9.301, 24.582], [7.085, 0.32, 17.558], [1.908, 4.686, 22.752], [0.149, 6.857, 24.0], [9.148, 9.054, 16.704], [7.164, 5.672, 22.253], [0.051, 1.237, 21.49], [5.733, 3.856, 13.327], [2.319, 5.207, 15.389], [5.397, 9.781, 22.722], [3.571, 1.129, 16.574], [0.126, 6.422, 20.325], [0.649, 9.247, 16.765], [8.972, 7.388, 19.675], [5.42, 2.821, 21.746], [1.894, 8.111, 23.862], [1.492, 8.079, 15.33], [0.145, 3.73, 21.189], [8.711, 8.996, 14.104], [8.901, 7.205, 22.056], [8.892, 9.775, 22.736], [1.87, 7.483, 19.761], [8.917, 6.659, 15.512], [7.071, 8.047, 18.483], [2.594, 6.871, 14.892], [4.998, 8.628, 15.153], [3.621, 8.426, 19.075], [6.922, 9.494, 12.302], [2.62, 6.435, 13.164], [6.958, 5.152, 13.04], [7.762, 10.367, 13.522], [7.55, 9.196, 17.265], [2.298, 10.308, 17.51], [0.023, 4.171, 16.528], [2.122, 2.828, 16.889], [4.562, 8.753, 13.472], [4.208, 7.126, 15.558], [1.411, 2.419, 14.191], [1.662, 4.592, 16.903], [3.39, 3.813, 13.609], [2.485, 8.757, 11.878], [3.754, 3.775, 18.808], [8.802, 2.656, 15.584], [0.796, 0.235, 15.052]]}, "run_times": ["melt and quench of 2 cells with the learned potential PET-MAD, 64 runs (166 atoms): 2,012 to 7,295 s each on 4 vCPUs (AMD EPYC, Intel Xeon).", "r²SCAN relaxation, 128 runs (166 atoms): 103 to 1,021 s each on 16 vCPUs (AMD EPYC, Intel Xeon).", "HSE06 single point, 4 runs (166 atoms): 735 to 802 s each on 16 vCPUs (AMD EPYC, Intel Xeon)."]}